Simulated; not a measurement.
{"defect": "a vacancy of N", "passivant": "F", "place": "4.1 Å into the GaN from interface 1, the Ga face, (0001), of GaN under Al₂O₃", "stack": "Al₂O₃ on GaN(0001)", "series": ["the passivants of one N vacancy (at N93, a vacancy of N) in a stack of Al₂O₃ on GaN(0001), by the passivant", "F at the N vacancy of GaN in a stack of Al₂O₃ on GaN(0001), by its depth at interface 1, the Ga face, (0001), of GaN under Al₂O₃"], "model": "The clean cell has 285 atoms and is 11.5 × 11.5 Å in the plane. It repeats 13 Å of GaN and 11 Å of amorphous Al₂O₃, with no vacuum. The cell is a periodic stack of 13 Å of GaN(0001), at its own r²SCAN lattice in the plane, and 11 Å of amorphous Al₂O₃, of about 3.2 g/cm³. The channel's two faces have 14 Ga–O, 12 N–Al, 3 N–H and 1 Ga–H bonds. The film has just enough oxygen to close every shell. The learned potentials NEP89 and PET-MAD melted the film and cooled it over about 110 ps, with restraints that kept the faces' chosen bonds, the layers and a small dipole, and hindered its crystallising. It was chosen from several such quenches for a clean gap and a weak field in the channel, in r²SCAN. r²SCAN made and undid 24 defects in it, to let it settle, and relaxed its atoms and its period. A real interface has many local structures, and this is only one model. The disorder of so small a cell leaves a built-in field of about 0.9 V/nm in the film, in HSE06, which shifts its levels with depth. The Al₂O₃ has partly ordered, following the crystal, with its O in five planes, so it is no true glass, though its band edges are taken as the glass's.", "method": "Plane-wave PAW DFT in our DFT code, with waves that fade out about a cutoff of 510 eV and end at 561, the one k-point (¼, ¼, ¼) and 0.01 eV of Gaussian smearing. The meta-GGA r²SCAN and the screened hybrid HSE06 each relaxed all the atoms, at a fixed lattice. The learned potential PET-MAD, which knows no charge, relaxed 86 starts of the bare defect and 48 with the passivant, and proposed their forms. Rough neutral single points, and then the relaxed states' orbitals, suggested which charges could be stable with the Fermi level between about -0.2 and 3.5 eV on HSE06's scale below. No charge past ±4 was tried, nor past ±2 in a cell that differs from the clean one only by an O atom or an added H. r²SCAN relaxed the likeliest forms, and any that were built by rule, with the charge +3, +2, +1, 0, −1, −2, −3 or −4 when bare and +2, +1 or 0 with the passivant. In each charge that the bare defect or the passivated one held, it also relaxed any new form among the lowest two that another learned potential found from those forms and 32 or more distortions. For the bare and the passivated defect that search had two rounds, whose starts and forms are counted together, repeats included. The second had more and other distortions, and handed up to twice as many forms to r²SCAN. HSE06 relaxed the lowest of them, and further starts. Each charge's lowest state was then solved again with a free spin and a search for lower electronic states. A charge counts only if it stays at the defect, and its periodic images are removed by this study's own solution of Komsa and Pasquarello's model for layered dielectrics. The single points are only of the charges that HSE06 holds. So small a cell can't show a shallow level. A layer's band edges are calculated apart, in the same functional on a k-mesh, and lined up by the potential at its inner atoms. They are the bulk material's, and lack a thin layer's confinement, though a monolayer's are those of the lone sheet. A crystal's have r²SCAN's shift from spin–orbit coupling, which nothing else has, and a glass's lie in the tails of its bands. No energy has vibrations or temperature.", "known_errors": "Against 10 measured activation energies of H₂'s reaction with dangling bonds and of the H's loss, with zero-point terms, HSE06 was 0.35 eV off on average (16% of their size). That missed our marks, but beat predicting no change between like cases. The others' mean misses were: HISS 0.36 eV (17%), r²SCAN 0.39 eV (18%). At the Si and Ge of a channel, its barriers counted from H₂ in the gas were on average 0.33 eV too low (21%), and its energies to free an H atom 0.48 eV too high (18%). Some of the measured barriers count from H₂ dissolved in the oxide, which could move that first error by 0.1 eV (6%) either way. Those are all in Si, SiGe, SiC or SiO₂, and no other material's, passivant's or step's energy was checked. r²SCAN's anharmonic X–H stretches were on average 2.6% from 12 measured ones, some of them on free surfaces. That failed our check, as it did no better between like cases than predicting no change. Against 10 measured levels of dangling bonds at Si and SiC under SiO₂, HSE06 was 0.58 eV off on average (28% of the gap). That failed our check, as it did no better between like cases than predicting no change. On Si its +1/0 levels were on average 0.31 eV too low (28%), and its 0/−1 levels 0.13 eV too high (12%). On SiC those of a C adatom over a second-layer C, which may not be the measured centre, were 2.01 eV too high (62%). On the hollow site, which was tried afterwards, its +1/0 level was 0.43 eV too low (13%), and its 0/−1 level 0.92 eV too high (28%). Against 46 measured levels of main-group defects in bulk crystals, placed in the middle of such stacks' channels, HSE06 gave a value for 43, and was 0.13 eV off on average (7% of the gap). That missed our marks, but beat predicting no change between like cases. Against 24 measured levels of transition metals placed likewise, HSE06 was 0.18 eV off on average (13% of the gap). That passed our check. Against 9 measured levels in insulators, which are less surely assigned, HSE06 gave a value for 7, and was 0.54 eV off on average (8% of the insulator's calculated gap), mostly too low. That missed our marks, but beat predicting no change between like cases. Against 36 measured valence offsets at insulators, HSE06 was 0.73 eV off on average (36% of their size), mostly too low. That missed our marks, but beat predicting no change between like cases. HSE06's isotropic hyperfine couplings were a median of 22% from 9 measured ones. That missed our marks, but beat predicting no change between like cases. This stack's HSE06 barrier for holes from GaN into amorphous Al₂O₃, at its (0001) face, is 0.65 eV (60%) under the median of 5 laboratories' measurements, which span 1.4 eV. This stack's HSE06 barrier for holes from GaN into amorphous Al₂O₃, at its (000-1) face, is 0.56 eV (28%) under one laboratory's measurement. This stack's HSE06 barrier for electrons from GaN into amorphous Al₂O₃, at its (0001) face, is 0.40 eV (18%) under one laboratory's measurement. A 4×4 k-mesh moved r²SCAN's formation energies of seven defects by up to 0.03 eV (about 1%) in a stack on Si that is 12 Å wide, and a Si vacancy's by 0.18 eV (about 5%) in one of 11 Å. The search for forms had one round unless the method says two, and it can miss a lower one, above all in a glass. After one round, a harder search put some charge over 0.1 eV lower in r²SCAN in 18 of 70 random defects, by 0.55 eV on average (19% of those formation energies) and up to 1.3. After two, a third round did so in 8 of 50 others, by 0.47 eV on average (23% of those formation energies) and up to 1.0. A state with fewer than two unpaired electrons had our DFT code's light search for lower electronic states, and its standard one lowered none of 180 such states. In 139 defects, VASP's r²SCAN levels on the same structures differed by 0.02 eV on average (0.8% of the first layer's HSE06 gap). In 73 cases drawn at random, a wider search from another seed found a passivated form over 0.1 eV lower in r²SCAN for 21, by up to 3.44 eV (74% of its binding energy). In 69 cases, VASP's r²SCAN binding energy on the same structures differed by 0.03 eV on average (0.5%).", "notes": ["The lone interstitial: In HSE06's charge +1 it brings the new bonds N14–Ga59, Ga59–F286 and N74–F286. In HSE06's charge −1 it brings the new bonds Ga49–F286, Ga58–F286 and Ga59–F286."], "conventions": "Edges, levels and orbitals count from each functional's own valence edge of GaN, where that layer comes nearest to the bare defect, though a lone interstitial inside that layer counts from the edge at its own place. A built-in field makes that edge vary with depth, which moves any energy that changes the charge. A binding energy is what it takes to remove the passivant, and a reaction energy is negative where passivation gives energy off. An energy at an edge or at mid-gap has the Fermi level there in GaN, and each defect in its lowest held charge. Atoms keep their numbers in the clean stack, added ones follow those, and z runs across the layers. Each near atom is at its periodic image nearest the defect, so a bond may cross the cell's edge. An IAO charge is an atom's charge in our DFT code's intrinsic atomic orbitals.", "band_edges_eV": {"HSE06": {"GaN": {"valence": 0.0, "conduction": 3.21}, "amorphous Al₂O₃": {"valence": -0.39, "conduction": 5.05}}, "HISS": {"GaN": {"valence": 0.0, "conduction": 4.06}, "amorphous Al₂O₃": {"valence": -0.64, "conduction": 5.87}}, "TASK": {"GaN": {"valence": 0.0, "conduction": 3.11}, "amorphous Al₂O₃": {"valence": -0.23, "conduction": 5.89}}, "r²SCAN": {"GaN": {"valence": 0.0, "conduction": 2.36}, "amorphous Al₂O₃": {"valence": -0.13, "conduction": 4.25}}, "G₀W₀ from HSE06, in the bulk crystal, on HSE06's scale, with no like correction to the defect's levels": {"known_error": "G₀W₀'s edges aren't shown to be better than the hybrids'. It has no vertex terms or vibrations, its gap of Si is 1.41 eV, or 26% over the 1.12 measured at room temperature, and a start from r²SCAN made seven crystals' gaps 6 to 15% narrower.", "GaN": {"valence": -0.8, "conduction": 3.11}}}, "binding_energy_eV": {"against a free F atom": {"with both in charge +2": {"HSE06": 6.23, "HISS": 6.5, "r²SCAN": 6.48}, "with both in charge +1": {"HSE06": 3.91, "HISS": 4.11, "r²SCAN": 4.25}, "with both in charge 0": {"HSE06": 4.46, "HISS": 4.7, "r²SCAN": 4.7}, "at the valence edge": {"HSE06": 5.7, "HISS": 5.58, "r²SCAN": 6.4}, "at mid-gap": {"HSE06": 5.07, "HISS": 5.34, "r²SCAN": 5.22}, "at the conduction edge": {"HSE06": 4.27, "HISS": 4.18, "r²SCAN": 4.7}}, "against interstitial F, as found at one place 5.1 Å into the GaN": {"at the valence edge, where HSE06 gives that the charge +1": {"HSE06": 5.42, "r²SCAN": 6.44}, "at mid-gap, where HSE06 gives that the charge −1": {"HSE06": 4.79, "r²SCAN": 4.43}, "at the conduction edge, where HSE06 gives that the charge −1": {"HSE06": 2.39, "r²SCAN": 2.72}}}, "reaction_energy_at_mid-gap_eV": {"exchanging atoms with F₂ molecules": {"HSE06": -4.29, "HISS": -4.69, "r²SCAN": -4.36}, "from HF, giving off 1/2 H₂": {"HSE06": -1.39, "HISS": -1.65, "r²SCAN": -1.55}}, "effect on the gap of GaN": {"bare, it has a deep level in the gap; with the passivant, it has a deep level in the gap": ["HSE06", "HISS", "TASK", "r²SCAN"]}, "lowest_held_charges_as_the_Fermi_level_rises_through_that_gap": {"bare": {"HSE06": ["+3", "+1", "0", "−1"], "HISS": ["+3", "+1", "0", "−1"], "TASK": ["+1", "0", "−1"], "r²SCAN": ["+1", "0"]}, "passivated": {"HSE06": ["+2", "0"], "HISS": ["+2", "0"], "TASK": ["+2", "0"], "r²SCAN": ["+2", "0"]}}, "charge_transition_levels_eV": {"bare": {"+3/+2, which are never the lowest together in HSE06": {"HSE06": 0.52, "HISS": 0.92, "TASK": 0.03, "r²SCAN": -0.06}, "+3/+1": {"HSE06": 0.49, "HISS": 0.9, "TASK": -0.06, "r²SCAN": -0.07}, "+2/+1, which are never the lowest together in HSE06": {"HSE06": 0.45, "HISS": 0.87, "TASK": -0.14, "r²SCAN": -0.08}, "+1/0": {"HSE06": 2.95, "HISS": 3.49, "TASK": 2.52, "r²SCAN": 2.29}, "0/−1": {"HSE06": 3.02, "HISS": 3.54, "TASK": 2.56, "r²SCAN": 2.44}}, "passivated": {"+2/+1, which are never the lowest together in HSE06": {"HSE06": 2.76, "HISS": 3.26, "TASK": 2.57, "r²SCAN": 2.15}, "+2/0": {"HSE06": 2.58, "HISS": 3.08, "TASK": 2.34, "r²SCAN": 2.0}, "+1/0, which are never the lowest together in HSE06": {"HSE06": 2.4, "HISS": 2.9, "TASK": 2.1, "r²SCAN": 1.84}}}, "agreement_of_the_functionals": {"spread_of_the_binding_energy_at_mid-gap": "0.27 eV, or 5% of HSE06's binding energy", "all_give_the_reaction_with_the_elements_one_sign": true}, "bare_at_mid-gap_in_HSE06": [{"charge": "+1", "net_spin_moment_mu_B": 0, "atoms": [{"atom": "Ga108", "bonds_angstrom": {"N92": 1.927, "N96": 1.927, "N123": 1.945}, "bond_angles_degrees": [108.7, 110.1, 111.8], "iao_charge": 0.68, "iao_charge_in_the_clean_stack": 0.85}, {"atom": "Ga109", "bonds_angstrom": {"N94": 1.923, "N97": 1.93, "N124": 1.961}, "bond_angles_degrees": [109.8, 110.7, 110.9], "iao_charge": 0.69, "iao_charge_in_the_clean_stack": 0.85}, {"atom": "Ga118", "bonds_angstrom": {"N104": 1.91, "N103": 1.921, "N133": 1.939}, "bond_angles_degrees": [111.2, 111.9, 113.0], "iao_charge": 0.72, "iao_charge_in_the_clean_stack": 0.85}, {"atom": "Ga78", "bonds_angstrom": {"N64": 1.913, "N73": 1.913, "N63": 1.916}, "bond_angles_degrees": [111.8, 112.2, 112.7], "iao_charge": 0.74, "iao_charge_in_the_clean_stack": 0.85}], "distances_across_the_defect_angstrom": {"Ga108–Ga109": 3.21, "Ga108–Ga78": 3.24, "Ga109–Ga78": 3.28, "Ga109–Ga118": 3.29, "Ga108–Ga118": 3.3, "Ga118–Ga78": 3.35}, "largest_move_of_a_host_atom_angstrom": {"within 5 Å": 0.1, "beyond": 0.05}, "localised_orbitals": [{"eV": -0.18, "spin": "both", "filling": 1.0, "share_on_the_near_atoms": 0.77, "largest_shares": {"Ga108": 0.12, "Ga109": 0.12, "Ga118": 0.1, "Ga78": 0.09}}, {"eV": 3.42, "spin": "both", "filling": 0.0, "share_on_the_near_atoms": 0.71, "largest_shares": {"Ga78": 0.19, "Ga118": 0.16, "N133": 0.06, "Ga108": 0.05}}, {"eV": 3.51, "spin": "both", "filling": 0.0, "share_on_the_near_atoms": 0.58, "largest_shares": {"Ga109": 0.16, "Ga78": 0.09, "Ga118": 0.07, "Ga108": 0.04}}, {"eV": 3.73, "spin": "both", "filling": 0.0, "share_on_the_near_atoms": 0.74, "largest_shares": {"Ga108": 0.25, "Ga109": 0.09, "Ga118": 0.08, "Ga78": 0.05}}], "included_correction_for_periodic_images_eV": 0.11}], "passivated_in_HSE06": [{"charge": "+2", "net_spin_moment_mu_B": 0, "atoms": [{"atom": "F286", "bonds_angstrom": {"Ga109": 2.181, "Ga108": 2.188}, "bond_angles_degrees": [112.0], "iao_charge": -0.45}], "new_bonds_angstrom": {"Ga108–F286": 2.19, "Ga109–F286": 2.18}, "largest_move_of_a_host_atom_angstrom": {"within 5 Å": 0.37, "beyond": 0.08}, "included_correction_for_periodic_images_eV": 0.43, "near_atoms_angstrom": {"F286": [-0.63, 0.23, 0.63], "Ga78": [-0.63, 0.22, -1.78], "Ga108": [0.89, -1.22, 1.24], "N63": [0.69, -1.07, -2.08], "N96": [2.45, -0.52, 0.47], "Ga109": [-0.13, 2.25, 1.28], "N64": [-0.2, 2.02, -2.06], "N92": [0.22, -2.84, 0.54], "Ga81": [2.47, -0.53, -1.49], "Ga118": [-2.7, -0.36, 1.29], "N97": [1.57, 2.53, 0.5], "N73": [-2.42, -0.29, -2.06], "Ga77": [0.24, -2.85, -1.44], "Ga82": [1.58, 2.54, -1.46], "Ga113": [2.91, 1.27, 1.11], "N123": [0.74, -1.06, 3.12], "N103": [-2.82, -2.08, 0.54]}}, {"charge": "+1", "net_spin_moment_mu_B": 1, "atoms": [{"atom": "F286", "bonds_angstrom": {"Ga78": 2.028, "Ga108": 2.085, "Ga109": 2.104}, "bond_angles_degrees": [115.0, 120.8, 121.3], "iao_charge": -0.43}, {"atom": "Ga118", "bonds_angstrom": {"N104": 1.934, "N103": 1.948, "N133": 1.958}, "bond_angles_degrees": [111.2, 112.6, 113.5], "iao_charge": 0.65, "iao_charge_in_the_clean_stack": 0.85}], "new_bonds_angstrom": {"Ga78–F286": 2.03, "Ga108–F286": 2.08, "Ga109–F286": 2.1}, "largest_move_of_a_host_atom_angstrom": {"within 5 Å": 0.33, "beyond": 0.08}, "hirshfeld_spins": {"Ga118": 0.31, "F286": 0.08, "N133": 0.08, "Ga109": 0.05}, "hyperfine_couplings_MHz": [{"atom": "Ga118", "isotope": "Ga-69", "isotropic": 1586.2, "principal_values": [1504.4, 1506.1, 1748.0]}, {"atom": "F286", "isotope": "F-19", "isotropic": 1395.0, "principal_values": [1308.4, 1310.6, 1566.0]}, {"atom": "Ga109", "isotope": "Ga-69", "isotropic": 64.3, "principal_values": [53.7, 54.7, 84.4]}, {"atom": "N133", "isotope": "N-14", "isotropic": 45.4, "principal_values": [41.5, 41.8, 52.9]}], "localised_orbitals": [{"eV": 1.82, "spin": "up", "filling": 1.0, "share_on_the_near_atoms": 0.6, "largest_shares": {"Ga118": 0.29, "F286": 0.12, "N133": 0.09, "N103": 0.06}}, {"eV": 3.17, "spin": "down", "filling": 0.0, "share_on_the_near_atoms": 0.51, "largest_shares": {"Ga118": 0.16, "F286": 0.1, "N133": 0.05, "Ga109": 0.05}}], "included_correction_for_periodic_images_eV": 0.11}, {"charge": "0", "net_spin_moment_mu_B": 0, "atoms": [{"atom": "F286", "bonds_angstrom": {"Ga78": 1.904, "Ga108": 1.942}, "bond_angles_degrees": [142.7], "iao_charge": -0.45}], "new_bonds_angstrom": {"Ga78–F286": 1.9, "Ga108–F286": 1.94, "Ga109–Ga118": 2.82}, "largest_move_of_a_host_atom_angstrom": {"within 5 Å": 0.41, "beyond": 0.07}, "localised_orbitals": [{"eV": 1.45, "spin": "both", "filling": 1.0, "share_on_the_near_atoms": 0.58, "largest_shares": {"Ga118": 0.23, "Ga109": 0.17, "F286": 0.09, "N133": 0.07}}], "included_correction_for_periodic_images_eV": 0.0}], "higher_forms_with_the_passivant": {"charge +1": {"r²SCAN": [{"eV_higher": 0.04, "net_spin_moment_mu_B": 1, "new_bonds_angstrom": {"Ga78–F286": 2.03, "Ga108–F286": 2.08, "Ga118–F286": 2.12}}, {"eV_higher": 0.16, "net_spin_moment_mu_B": 1, "new_bonds_angstrom": {"Ga108–F286": 2.17, "Ga109–F286": 2.06, "Ga118–F286": 2.04}}]}}, "run_times": ["r²SCAN relaxation in our DFT code, 43 runs (284 to 286 atoms): 87 to 3,165 s each on 16 vCPUs (AMD EPYC, AMD EPYC 9755, Intel Xeon, Intel Xeon 6975P-C).", "search of the defect's forms with the learned potential PET-MAD, 6 runs (284 to 286 atoms): 183 to 441 s each on 16 vCPUs (AMD EPYC, Intel Xeon).", "r²SCAN single point with a search for lower states in our DFT code, 9 runs (284 to 286 atoms): 141 to 670 s each on 16 vCPUs (AMD EPYC, Intel Xeon).", "r²SCAN rough single points on the proposed forms in our DFT code, 13 runs (284 to 286 atoms): 64 to 321 s each on 16 vCPUs (AMD EPYC, AMD EPYC 9755, Intel Xeon, Intel Xeon 6975P-C).", "relaxations with a learned potential, and not DFT, 22 runs (284 to 286 atoms): 4 to 19 s each on one shared H100.", "r²SCAN relaxation in our DFT code, 24 runs (284 to 286 atoms): 11 to 24 s each on one H100.", "HSE06 relaxation in our DFT code (285 atoms): 342 s on 16 vCPUs (AMD EPYC).", "HSE06 single point with a search for lower states in our DFT code (285 atoms): 611 s on 32 vCPUs (AMD EPYC).", "HSE06 relaxation in our DFT code, 13 runs (284 to 286 atoms): 16 to 44 s each on one H100.", "HSE06 single point with a search for lower states in our DFT code, 11 runs (284 to 286 atoms): 39 to 55 s each on one H100.", "HISS single point with a search for lower states in our DFT code, 6 runs (284 to 285 atoms): 607 to 1,497 s each on 32 vCPUs (AMD EPYC, Intel Xeon).", "TASK single point with a search for lower states in our DFT code, 6 runs (284 to 285 atoms): 132 to 926 s each on 16 vCPUs (AMD EPYC, Intel Xeon).", "r²SCAN single point with a search for lower states in our DFT code, 3 runs (285 atoms): 15 to 20 s each on one H100.", "HISS single point with a search for lower states in our DFT code, 3 runs (285 atoms): 57 to 72 s each on one H100.", "TASK single point with a search for lower states in our DFT code, 3 runs (285 atoms): 18 to 29 s each on one H100."]}